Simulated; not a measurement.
{"formula": "RuSi", "space_group": "P2_13", "property": "a dopant's or impurity's charge states, levels and formation energy", "of": {"defect": "C on Si's site"}, "series": ["Guests on Si's site in RuSi (P2_13)", "C on Si's site in different crystals"], "results": {"r²SCAN": {"method": {"name": "r²SCAN supercell at one k-point, searched from several starting structures in PBEsol, corrected for its size, and set against HSE06's band edges, with the energies of the states that are stable or nearly so from a larger supercell of 160 atoms at four k-points", "program": "VASP 6.6.1 for the supercells and the alignment of the band edges, and our DFT code for the host's permittivities, gap in HSE06 and competing phases, with our own scripts for the search, the relaxations and the size correction", "known_error": "As it's run here, against 16 measured levels of s and p elements on a site (12 in Si or Ge), this method was 0.09 eV off on average, or 7% of the gap (34% at worst), where guessing mid-gap is 31% off. That passed our mark. It gave no value for 2 more. For impurities of all sorts it missed our pass mark in Ge, since it lacked over a fifth of the levels and it often mistook the change from one guest to another: 29 levels were 24% of the gap off on average, and mostly too high. The tests of the method as it's run here weren't blind: the calculation, and our rules for which values count, were refined after results on those cases had been seen, though nothing was fitted to them. Formation energies were checked only for 8 interstitial 3d metals in Si, and were 0.43 eV (16%) from measured ones on average, and mostly too low.", "formation_energies": "They are VASP's, all raised by 0.04 eV, which is our DFT code's difference from it on single points at a charge of 0, each with its own elements. That is because VASP's PAW files here are lighter."}, "values": {"host_band_gap_in_HSE06_eV": 0.74, "stable_charges": [0], "transition_levels": [], "formation_energy_with_fermi_level_at_valence_band_top_eV": {"0": 2.55}, "formation_energy_with_fermi_level_in_mid_gap_eV": 2.55, "growth_for_these_energies": {"favours_the_defect": "most", "chemical_potentials_from_elements_at_0_K_eV": {"C": 0.0, "Si": -1.32}, "in_equilibrium_with": ["elemental C", "elemental Ru"]}}, "bader_charges": {"method": "Bader's partition of r²SCAN's density in our DFT code, on VASP's structures and spins, in units of e. They are usually much smaller than formal charges.", "by_the_cell's_charge": {"0": {"guest": -0.66, "atom_that_it_replaces": 0.77, "nearest_neighbours": [{"element": "Ru", "count": 4, "mean_charge": -0.43, "in_the_perfect_crystal": -0.77}]}}}, "second_code": {"method": "Our DFT code repeated the stable states in r²SCAN as single points on VASP's structures and spins, with its own PAW files and its own energies of the elements. It then searched each for a lower electronic state, with the spin free and the atoms held. The structures, the band edges, any change in a larger supercell and any hydrogen-like estimate are taken from the first calculation, so those aren't checked.", "formation_energy_from_the_elements_in_mid_gap": {"VASP_eV": 3.82, "dft_eV": 3.87, "difference_as_percent": 1.2}, "search_by_charge": {"0": "It found no state more than 0.05 eV lower."}}}, "HSE06": {"method": {"name": "HSE06 supercell at one k-point, with the atoms relaxed from where r²SCAN left them after a search in PBEsol, and corrected for its size, with r²SCAN's changes of energy in a larger supercell of 160 atoms at four k-points", "program": "Our DFT code, after the semilocal runs in VASP 6.6.1, with our own scripts for the search, the relaxations and the size correction", "known_error": "As it's run here, against 18 measured levels of s and p elements on a site (13 in Si or Ge), this method was 0.08 eV off on average, or 9% of the gap (36% at worst), and mostly too high, where guessing mid-gap is 32% off. That passed our mark. For impurities of all sorts it missed our pass mark in Ge, since it lacked over a fifth of the levels and it often mistook the change from one guest to another: 30 levels were 24% of the gap off on average, and mostly too high. The tests of the method as it's run here weren't blind: the calculation, and our rules for which values count, were refined after results on those cases had been seen, though nothing was fitted to them."}, "values": {"host_band_gap_eV": 0.74, "stable_charges": [0], "transition_levels": []}}, "DD-RSH-CAM": {"method": {"name": "DD-RSH-CAM supercell at one k-point, with the atoms relaxed from where r²SCAN left them after a search in PBEsol, and corrected for its size, with r²SCAN's changes of energy in a larger supercell of 160 atoms at four k-points", "program": "Our DFT code, after the semilocal runs in VASP 6.6.1, with our own scripts for the search, the relaxations and the size correction", "known_error": "As it's run here, against 16 measured levels of s and p elements on a site (13 in Si or Ge), this method was 0.10 eV off on average, or 10% of the gap (42% at worst), and mostly too high, where guessing mid-gap is 31% off. That passed our mark. It gave no value for 2 more. For impurities of all sorts it missed our pass mark in Ge, since it lacked over a fifth of the levels and it often mistook the change from one guest to another: 30 levels were 23% of the gap off on average, and mostly too high. The tests of the method as it's run here weren't blind: the calculation, and our rules for which values count, were refined after results on those cases had been seen, though nothing was fitted to them."}, "values": {"host_band_gap_eV": 0.47, "stable_charges": [0], "transition_levels": []}}}, "agreement": "The functionals r²SCAN, HSE06 and DD-RSH-CAM agree that this defect stays neutral, with no donor or acceptor level. These results aren't independent: the hybrids start from r²SCAN's structures and spins, or from each other's, and try no other charge, and r²SCAN takes HSE06's band edges.", "formation_energy_from_the_elements_in_mid_gap": {"about": "The guest comes from its element at 0 K, and any atom that it replaces returns to its own, so no compound limits their chemical potentials. The Fermi level is in the middle of HSE06's gap, and each method has its own lowest charge there. The elements have r²SCAN's structures and magnetic orders in each method, but for weak moments and moves worth under 0.05 eV, and any change that r²SCAN found in a larger supercell is added in each. Unless it's noted otherwise, the r²SCAN and rev-vdW-DF2 values are VASP's, shifted by our DFT code's difference from it on single points in r²SCAN. The HSE06 value comes from the same code and supercells as its levels, with no dispersion forces. The rev-vdW-DF2 value comes from single points in VASP on r²SCAN's structures and spins, at each charge within 0.5 eV of the lowest in r²SCAN. HSE06's and rev-vdW-DF2's formation energies haven't been checked against measurements.", "r²SCAN": {"program": "VASP, shifted towards our DFT code", "charge": 0, "energy_eV": 3.87}, "HSE06": {"program": "our DFT code", "charge": 0, "energy_eV": 4.4, "by_charge_with_fermi_level_at_valence_band_top_eV": {"0": 4.4}}, "rev-vdW-DF2": {"program": "VASP, shifted towards our DFT code", "charge": 0, "energy_eV": 3.57}, "agreement": {"on_the_sign": "they agree", "spread_eV": 0.83, "spread_as_percent_of_the_mean_size": 21}}, "explaining_quantities": {"about": "These are for the first supercell, and the charges that came out stable, except those whose energy is only an estimate. Each functional relaxes from the last one's structure, and stops once it's predicted to gain under 8 meV more (16 in r²SCAN, after its first step), so distances may be a few hundredths of an Å off its own minimum, or still the last one's. One k-point can split bonds that should be equal, by as much as 6% for a soft centre in a narrow gap, and so a splitting of that size doesn't show a real distortion. A guest's move off its site may be false too. Orbitals are Kohn–Sham ones at the supercell's one k-point, which misses the band edges, and count from that functional's own valence-band top with no correction for the cell's charge, so they aren't transition levels. The nearest atoms needn't all be bonded.", "host_band_edges_on_r²SCAN's_structure_with_the_mean_potentials_aligned": {"r²SCAN": {"valence_band_top_eV": 0.0, "conduction_band_bottom_eV": 0.29}, "HSE06": {"valence_band_top_eV": -0.31, "conduction_band_bottom_eV": 0.43}}, "host_static_permittivity_in_r²SCAN_principal_values": [49.6, 49.6, 49.6], "r²SCAN": {"moments_and_shares": "within VASP's atomic spheres", "nearest_atoms_of_the_replaced_atom_Å": {"Ru": [2.38, 2.41, 2.41, 2.42, 2.68, 2.69, 2.69], "Si": [2.92, 2.92, 2.93, 2.93, 2.93]}, "by_charge": {"0": {"nearest_atoms_Å": {"Ru": [2.1, 2.11, 2.12, 2.33, 2.84, 2.85, 2.85], "Si": [2.88, 2.89, 2.89, 3.05, 3.06]}, "guest_off_its_site_Å": 0.27, "largest_move_of_a_host_atom_Å": 0.32, "the_cell's_moment_μB": 0, "highest_filled_orbital": {"eV": -0.04, "percent_on_the_guest": 0}, "lowest_empty_orbital": {"eV": 0.28, "percent_on_the_guest": 0}}}}, "HSE06": {"moments_and_shares": "Hirshfeld's and Voronoi's, in our DFT code", "nearest_atoms_of_the_replaced_atom_Å": {"Ru": [2.37, 2.4, 2.4, 2.41, 2.7, 2.71, 2.71], "Si": [2.92, 2.92, 2.93, 2.93, 2.93]}, "by_charge": {"0": {"nearest_atoms_Å": {"Ru": [2.1, 2.1, 2.11, 2.33, 2.85, 2.86, 2.86], "Si": [2.88, 2.89, 2.89, 3.04, 3.04]}, "guest_off_its_site_Å": 0.26, "largest_move_of_a_host_atom_Å": 0.3, "the_cell's_moment_μB": 0, "highest_filled_orbital": {"eV": -0.13, "percent_on_the_guest": 1}, "lowest_empty_orbital": {"eV": 0.73, "percent_on_the_guest": 0}}}}, "DD-RSH-CAM": {"moments_and_shares": "Hirshfeld's and Voronoi's, in our DFT code", "nearest_atoms_of_the_replaced_atom_Å": {"Ru": [2.38, 2.41, 2.41, 2.41, 2.69, 2.7, 2.7], "Si": [2.92, 2.92, 2.93, 2.93, 2.93]}, "by_charge": {"0": {"nearest_atoms_Å": {"Ru": [2.1, 2.1, 2.11, 2.33, 2.84, 2.85, 2.86], "Si": [2.88, 2.89, 2.89, 3.04, 3.05]}, "guest_off_its_site_Å": 0.27, "largest_move_of_a_host_atom_Å": 0.31, "the_cell's_moment_μB": 0, "highest_filled_orbital": {"eV": -0.08, "percent_on_the_guest": 1}, "lowest_empty_orbital": {"eV": 0.44, "percent_on_the_guest": 0}}}}}, "structure": {"host": {"relaxed_in": "r²SCAN", "relaxed_by": "our DFT code", "cell": {"a": 4.705}, "sites": [["Ru", "4a", 0.1206, 0.1206, 0.1206], ["Si", "4a", 0.4124, 0.4124, 0.4124]], "starting_structure": "a calculated one from the Materials Project"}, "defect_in_r²SCAN": {"supercell_vectors_Å": [[0.0, -4.705, -9.41], [-9.41, 0.0, 4.705], [-4.705, 9.41, 0.0]], "the_16_nearest_atoms_from_the_guest_by_charge_Å": {"0": [["Ru", 1.93, 0.77, -0.3], ["Ru", -0.3, 1.93, 0.79], ["Ru", 0.79, -0.32, 1.94], ["Ru", -1.34, -1.36, -1.35], ["Ru", -2.7, 0.85, -0.28], ["Ru", -0.27, -2.7, 0.88], ["Ru", 0.87, -0.29, -2.7], ["Si", 0.68, 2.2, -1.74], ["Si", -1.73, 0.67, 2.21], ["Si", 2.21, -1.75, 0.68], ["Si", -1.65, 0.71, -2.47], ["Si", -2.46, -1.66, 0.72], ["Si", 0.73, -2.47, -1.66], ["Si", 2.19, 2.99, 0.66], ["Si", 0.66, 2.18, 3.0], ["Si", 3.0, 0.66, 2.19]]}}}, "notes": {"on all the methods": ["Charges from +2 to −2 were calculated, in a supercell of 72 atoms whose images lie 10.5 Å apart. There, at one mean-value k-point, away from Γ, VASP relaxed 22 defect structures with PBEsol, and then, with r²SCAN, the best at each charge that the defect held. A relaxation stops, often at its first step in the second functional, once it is predicted to gain under 4 meV more in the first or 8 meV in the second (16 after its first step), and that gain is counted. One that runs out of steps may have up to 50 meV left. The size correction (after Kumagai and Oba) uses a static permittivity of 50. Across a direct gap of only 0.43 eV that permittivity may be too large, and so the correction too small. Of the structures in PBEsol, 4 began from random distortions, at a charge of 0. Where PBEsol left other forms near the best there, the lowest few were relaxed in r²SCAN too. That stage found no clearly lower state that is counted.", "An electron that might trap itself beside it wasn't sought.", "Only the nearest neighbours are listed, so longer bonds may be left out.", "Every value leaves out spin–orbit coupling, which in r²SCAN narrows the host's gap by 0.07 eV (25%).", "The host was relaxed with its symmetry kept. On a coarser k-mesh that both codes took, VASP's gap with the supercell's PAW files differs from our DFT code's in HSE06 by −0.002 eV (−0.3%), and in DD-RSH-CAM by −0.002 eV (−0.4%).", "DD-RSH-CAM's share of exact exchange comes from the electronic permittivity in r²SCAN, and wasn't made self-consistent. Fitted to the screening in the random-phase approximation on r²SCAN's bands, its inverse range is 1.54 Å⁻¹.", "The search can still miss a lower structure. In 91 settled defects of a random sample, twelve further random starting structures at each charge that they held lowered the least energy at some Fermi level by over 0.1 eV in 11, in r²SCAN's first supercell. The median of those falls was 0.4 eV (17% of the gap), and the largest 1.9 eV. Counting unstable charges too, 27 of 424 states fell by over 0.1 eV. This record's values include no such further random structures.", "To scale any error here, 0.1 eV is 13% of this crystal's gap in HSE06. The tests and other runs of ours that the methods' notes cite mostly used earlier builds of the programs."], "on r²SCAN": ["Aligned by the mean electrostatic potential, HSE06's valence-band top lies 0.31 eV below r²SCAN's, and its conduction-band bottom 0.14 eV above r²SCAN's, whose gap is 0.29 eV with the supercell's settings. Unless it is said below, a deep level stays put while those edges move, so its depth changes by that edge's shift.", "With r²SCAN, VASP also relaxed the states that are stable or nearly so in a larger supercell, of 160 atoms whose images lie 14.1 Å apart, and corrected them likewise. That changed their energies by +0.02 eV at 0. In that cell they and the perfect crystal were last relaxed with four k-points in place of one, which by itself changed their energies by up to 0.01 eV. The results include those changes, while the structures are the first cell's. Any other charge takes the change of the nearest one that was repeated. Counting from the valence-band top, the first cell alone gave no level in the gap.", "The defect is neutral at every Fermi level, with no level in the gap.", "At a charge of 0, it has 7 Ru at 2.10 to 2.85 Å, where Si had 7 Ru at 2.38 to 2.70 Å, and lies 0.3 Å off the site.", "The chemical potentials rest on energies at 0 K in r²SCAN, by our DFT code, of the elements, the host and any competing phases, each relaxed within its symmetry and searched for lower magnetic states in small cells. Those phases were picked from lists of known and predicted crystals by earlier calculations and learned potentials' estimates, so one may have been missed. Unmeasured cells that seem to be only the host with a little of the guest weren't counted."], "on HSE06": ["Our DFT code then relaxed the perfect cell and one of the defect's structures in HSE06, on the same lattice. The perfect cell's atoms moved by up to 0.02 Å, which gained 0.09 eV, and the defect's structures were given the same moves beforehand. The valence-band top and the gap of 0.74 eV are HSE06's by our DFT code for the crystal's own cell, whose atoms were relaxed likewise, but on a k-mesh and with its symmetry kept. That hardly changed the gap.", "At each structure's end our DFT code searched for a lower electronic state, with the net spin free. The atoms were held in that search, so it can miss a state that is lower only once they have moved. For the states that count it found none more than 0.03 eV lower.", "With r²SCAN, VASP also relaxed the states that are stable or nearly so in a larger supercell, of 160 atoms whose images lie 14.1 Å apart, and corrected them likewise. That changed their energies by +0.02 eV at 0. In that cell they and the perfect crystal were last relaxed with four k-points in place of one, which by itself changed their energies by up to 0.01 eV. HSE06 wasn't run in that cell, and its energies at those charges are given the same changes. Any other charge takes the change of the nearest one that was repeated.", "The defect is neutral at every Fermi level, with no level found in the gap. No positive state was found to be stable in the gap. No negative state was found to be stable in the gap.", "Counting from the valence-band top, the study from r²SCAN's energies, in the same gap, has no level in the gap.", "At a charge of 0, it has 7 Ru at 2.10 to 2.86 Å, where Si had 7 Ru at 2.36 to 2.72 Å, and lies 0.3 Å off the site.", "The defect's own relaxation in HSE06 gained 0.01 eV at 0."], "on DD-RSH-CAM": ["Our DFT code then relaxed the perfect cell and one of the defect's structures in DD-RSH-CAM, on the same lattice. The perfect cell's atoms moved by up to 0.01 Å, which gained 0.03 eV, and the defect's structures were given the same moves beforehand. The valence-band top and the gap of 0.47 eV are DD-RSH-CAM's by our DFT code for the crystal's own cell, whose atoms were relaxed likewise, but on a k-mesh and with its symmetry kept. That hardly changed the gap. DD-RSH-CAM's share of exact exchange falls from 100% at short range to 3% at long range, which is the inverse of the crystal's electronic permittivity, and is half way between at 0.3 Å. Where a band edge is made of d levels whose shell isn't full, DD-RSH-CAM's gap can be far too wide: by 1 to 3 eV in the monoxides from MnO to NiO (Liu et al., 2020, J. Phys.: Condens. Matter 32, 015502). In our tests it is 0.7 eV too wide in TiO₂, whose shell is empty, and in LiCoO₂, whose cobalt has no moment, it is 6.5 eV where HSE06 gives 4.2.", "At each structure's end our DFT code searched for a lower electronic state, with the net spin free. The atoms were held in that search, so it can miss a state that is lower only once they have moved. For the states that count it found none more than 0.03 eV lower.", "With r²SCAN, VASP also relaxed the states that are stable or nearly so in a larger supercell, of 160 atoms whose images lie 14.1 Å apart, and corrected them likewise. That changed their energies by +0.02 eV at 0. In that cell they and the perfect crystal were last relaxed with four k-points in place of one, which by itself changed their energies by up to 0.01 eV. DD-RSH-CAM wasn't run in that cell, and its energies at those charges are given the same changes. Any other charge takes the change of the nearest one that was repeated.", "The defect is neutral at every Fermi level, with no level found in the gap. No positive state was found to be stable in the gap. No negative state was found to be stable in the gap.", "Counting from the valence-band top, the study from r²SCAN's energies, in HSE06's gap of 0.7 eV, has no level in the gap.", "At a charge of 0, it has 7 Ru at 2.10 to 2.86 Å, where Si had 7 Ru at 2.37 to 2.71 Å, and lies 0.3 Å off the site.", "The defect's own relaxation in DD-RSH-CAM gained 0.01 eV at 0."]}, "run_times": ["HSE06 single point, with a search for lower states, in our DFT code (72 atoms): 494 s on 8 vCPUs (Intel Xeon).", "HSE06 relaxation, with a search for lower states, in our DFT code, 2 runs (72 atoms): 831 to 880 s each on 8 vCPUs (Intel Xeon).", "HSE06 band edges of the host in our DFT code, 2 runs (8 atoms): 11 to 20 s each on 16 vCPUs (AMD EPYC).", "HSE06 relaxation of the host's own cell in our DFT code (8 atoms): 15 s on 8 vCPUs (AMD EPYC).", "DD-RSH-CAM single point, with a search for lower states, in our DFT code (72 atoms): 1,260 s on 8 vCPUs (Intel Xeon).", "DD-RSH-CAM relaxation, with a search for lower states, in our DFT code, 2 runs (72 atoms): 236 to 1,267 s each on 8 vCPUs (AMD EPYC, Intel Xeon).", "DD-RSH-CAM band edges of the host in our DFT code, 2 runs (8 atoms): 14 to 92 s each on 16 vCPUs (AMD EPYC, Intel Xeon).", "DD-RSH-CAM relaxation of the host's own cell in our DFT code (8 atoms): 20 s on 8 vCPUs (AMD EPYC).", "HSE06 single point of a reference in our DFT code, 2 runs (2 to 4 atoms): 7 to 16 s each on 8 vCPUs (AMD EPYC).", "r²SCAN single point, with a search for lower states, in our DFT code, 2 runs (72 atoms): 84 to 108 s each on 8 vCPUs (AMD EPYC).", "r²SCAN single point of a reference in our DFT code, 2 runs (2 to 4 atoms): 3 to 5 s each on 8 vCPUs (AMD EPYC)."]}